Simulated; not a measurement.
{"formula": "W3MoSe8", "space_group": "P-6m2", "property": "relaxed structure and formation energy", "method": {"name": "r²SCAN+rVV10", "program": "our DFT code", "known_error": "On layered crystals in our tests, it missed measured formation enthalpies by 0.08 eV per atom and volumes by 1.9% on average. Its competing phases and elements may have used one too. Put on one zero, their energies agreed within 0.13 meV per atom in nine of ten, but about one magnetic run in fifty ended in another state."}, "notes": ["A learned potential took the relaxation's first steps, and DFT finished it. No distortion of lower symmetry was looked for, except any that an order of spins or orbitals brings, so the crystal may be unstable against one.", "The values with spin–orbit coupling rest on a further run, with no atom moved. All the others leave it out. In our tests on six compounds, our DFT code and VASP differed by 0.01 eV per atom on average in the coupling's effect on the formation energy.", "The hull is built from a list of measured and predicted phases of these elements, in the same method. Most of those were relaxed by a learned potential and then loosely by DFT, which in a few left the potential's cell as it was.", "In our tests the cohesive energies of 22 transition metals missed by 0.4 eV per atom on average, and a compound carries its elements' errors in proportion.", "A label such as W1 counts that element's sites, in the structure's order.", "The formation energy is relative to bcc W, bcc Mo and trigonal Se."], "caution": "Some of these results are doubtful; see the notes after them.", "values": {"formation_energy_eV_per_atom": -0.649, "energy_above_hull_meV_per_atom": 1, "cohesive_energy_eV_per_atom": 5.05, "band_gap_eV": 1.04, "gap_is_direct": false, "least_direct_gap_eV": 1.32, "density_g_per_cm3": 8.57, "volume_Å3_per_atom": 20.66, "magnetic_order": "none", "formation_energy_with_spin_orbit_eV_per_atom": -0.63, "band_gap_with_spin_orbit_eV": 0.97, "least_direct_gap_with_spin_orbit_eV": 1.12, "dimensions_of_bonding": 2, "is_polar": false, "nearest_neighbours_Å": {"Mo–Se": 2.53, "W–Se": 2.53}, "neighbours": {"W1 and W2": "6 Se at 2.53 Å and 6 W at 3.30 Å [WSe₆ trigonal prism]", "Mo": "6 Se at 2.53 Å and 6 Mo at 3.30 Å [MoSe₆ trigonal prism]", "Se1, Se2 and Se3": "3 W at 2.53 Å", "Se4": "3 Mo at 2.53 Å"}, "lowest_mixture_of_other_formulas": [{"formula": "W2MoSe6", "space_group": "Cmcm", "share_of_atoms": 0.75, "formation_energy_eV_per_atom": -0.663, "structure_is_from": "our own calculations"}, {"formula": "WSe2", "space_group": "P6_3/mmc", "share_of_atoms": 0.25, "formation_energy_eV_per_atom": -0.614, "structure_is_from": "the Materials Project"}], "energy_above_that_mixture_meV_per_atom": 1}, "structure": {"cell": {"a": 3.301, "c": 26.271}, "sites": [["W", "1a", 0, 0, 0], ["W", "2h", "1/3", "2/3", 0.2502], ["Mo", "1b", 0, 0, 0.5], ["Se", "2g", 0, 0, 0.1869], ["Se", "2g", 0, 0, 0.3136], ["Se", "2h", "1/3", "2/3", 0.0634], ["Se", "2h", "1/3", "2/3", 0.4369]], "relaxed_in": "r²SCAN+rVV10", "before_relaxation": {"source": "an ordered model of a disordered alloy, made by putting other elements into a structure from the Materials Project or the Crystallography Open Database and relaxing it with the learned potential PET-OMat", "space_group": "P-6m2", "cell": {"a": 3.322, "c": 29.439}, "sites": [["W", "1a", 0, 0, 0], ["W", "2h", "1/3", "2/3", 0.251], ["Mo", "1b", 0, 0, 0.5], ["Se", "2g", 0, 0, 0.1939], ["Se", "2g", 0, 0, 0.3081], ["Se", "2h", "1/3", "2/3", 0.0571], ["Se", "2h", "1/3", "2/3", 0.4433]]}}, "notes_on_the_results": {"notes": ["Through its 6 Se, each W shares edges with 6 W. Through its 6 Se, Mo shares edges with 6 Mo.", "The strongest bonds, judged by their lengths, form layers, and the shortest contact between those is Se–Se at 3.76 Å.", "No other structure of this formula was found to lie lower.", "No moments survive from a start with parallel spins.", "The band gap is indirect, from Γ to a point near k = (0.18, 0.18, 0). The least direct gap lies at K. Here k is in the reciprocal axes of the conventional cell.", "At its size, the gap in r²SCAN+rVV10 is typically 20 to 40% too narrow, by our tests, and can be under half the real one."]}, "run_times": {"relaxation_and_ground_state": ["The learned potential PET-MAD, first guess at the structure, which DFT may not use (12 atoms): 14 s on 4 vCPUs (AMD EPYC).", "Our DFT code, r²SCAN+rVV10 single point, 2 runs (12 atoms): 8 s (36 k-points) and 12 s (49 k-points, spin-polarised) on 4 vCPUs (AMD EPYC).", "Our DFT code, r²SCAN+rVV10 relaxation, 2 runs (12 atoms, 49 k-points): 11 s (2 steps) and 28 s (7 steps) on 4 vCPUs (AMD EPYC).", "Our DFT code, r²SCAN+rVV10 relaxation (12 atoms, 242 k-points, 2 steps): 8 s on 16 vCPUs (AMD EPYC).", "Our DFT code, r²SCAN+rVV10 single point with band energies, 2 runs (12 atoms, 49 k-points): 12 s (bands at 18 k-points) and 25 s (bands at 47 k-points) on 4 vCPUs (AMD EPYC).", "Our DFT code, r²SCAN+rVV10+SOC single point with band energies (12 atoms, 36 k-points, bands at 9 k-points): 15 s on 16 vCPUs (AMD EPYC).", "Together these used 13 vCPU-minutes."]}}